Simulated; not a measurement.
{"formula": "PdGe14Si17", "space_group": "Pm", "property": "plasma frequency and Fermi velocity", "method": {"name": "r²SCAN", "program": "The DFT code and BoltzTraP2 26.3.1", "known_error": "In our tests on 28 metals, its plasma frequencies missed the measured ones by 13% in the median and were mostly too high, most of all in the magnets Fe and FeSn, at 1.7 and 2.6 times the measured."}, "notes": ["BoltzTraP2 interpolated the bands from 624 irreducible k-points. The sums over the Fermi surface are at 300 K, without spin–orbit coupling. The plasma frequency is Drude's, unscreened. All electrons are taken to have one mean free path λ, which isn't calculated. Correlations that make electrons heavier are left out."], "caution": "Some of these results are doubtful; see the notes after them.", "values": {"plasma_frequency_eV": 1.2, "rms_fermi_velocity_1e5_m_per_s": 3.54, "resistivity_times_mean_free_path_1e-16_ohm_m2": 138, "lowest_plasma_frequency_eV": 0.15, "highest_plasma_frequency_eV": 2.0, "resistivity_times_mean_free_path_along_best_axis_1e-16_ohm_m2": 51.9, "resistivity_times_mean_free_path_along_worst_axis_1e-16_ohm_m2": null}, "structure": {"cell": {"a": 5.557, "b": 3.911, "c": 31.128, "beta": 90.86}, "sites": [["Pd", "1a", 0.0149, 0, 0.0057], ["Ge", "1a", -0.0265, 0, 0.1229], ["Ge", "1a", -0.0029, 0, 0.3761], ["Ge", "1a", 0.7415, 0, 0.311], ["Ge", "1a", 0.7634, 0, 0.5639], ["Ge", "1a", 1.029, 0, 0.8782], ["Ge", "1b", 0.2258, 0.5, 0.2472], ["Ge", "1b", 0.247, 0.5, 0.4989], ["Ge", "1b", 0.2683, 0.5, 0.7491], ["Ge", "1b", 0.2555, 0.5, 0.9935], ["Ge", "1b", 0.2905, 0.5, 0.8767], ["Ge", "1b", 0.4814, 0.5, 0.312], ["Ge", "1b", 0.5015, 0.5, 0.5639], ["Ge", "1b", 0.4746, 0.5, 0.0629], ["Ge", "1b", 0.5345, 0.5, 0.8123], ["Si", "1a", 0.0164, 0, 0.6276], ["Si", "1a", 0.7878, 0, 0.9431], ["Si", "1a", 0.7202, 0, 0.1857], ["Si", "1a", 0.7427, 0, 0.4382], ["Si", "1a", 0.7646, 0, 0.6884], ["Si", "1a", 0.7179, 0, 0.0594], ["Si", "1a", 0.7839, 0, 0.8133], ["Si", "1a", 1.0174, 0, 0.7505], ["Si", "1a", 0.9758, 0, 0.2469], ["Si", "1a", 0.9966, 0, 0.4995], ["Si", "1b", 0.259, 0.5, 0.627], ["Si", "1b", 0.2224, 0.5, 0.1246], ["Si", "1b", 0.247, 0.5, 0.376], ["Si", "1b", 0.4792, 0.5, 0.1851], ["Si", "1b", 0.5212, 0.5, 0.6872], ["Si", "1b", 0.5013, 0.5, 0.4371], ["Si", "1b", 0.55, 0.5, 0.9385]], "relaxed_in": "r²SCAN", "starting_structure": "a calculated one from the Open Quantum Materials Database"}, "ground_state": {"method": "r²SCAN", "program": "dft", "energy_above_hull_meV_per_atom": 62, "magnetic_order": "none"}, "notes_on_the_results": {"notes": ["The plasma frequency is 2.00 eV along b, 0.58 along a and 0.15 normal to the ab plane, with a root mean square of 1.20. On their own k-mesh, these sums have 0.094 states per eV and atom at the Fermi level.", "The resistivity times λ is 51.9 × 10⁻¹⁶ Ω m² along b, 417 along a and 8100 along c, with a harmonic mean of 138. A product of over 999 isn't given as a value, since it is only rough, and the k-mesh's noise can make it far too low.", "A plasma frequency under 0.2 eV may be mostly the k-mesh's noise.", "Its free electrons move almost only along one direction. Such a metal often opens a gap by a Peierls distortion, which needs a larger cell or less symmetry than the relaxation allows."]}, "run_times": {"this_property": ["r²SCAN single point with band energies, 7 runs (32 atoms, 60 k-points): from 31 s (bands at 35 k-points) to 4.2 min (bands at 320 k-points) on 16 vCPUs, summing to 15 min.", "BoltzTraP2, band interpolation and Boltzmann transport, 4 runs (32 atoms): from 2 s (6 bands, 35 irreducible k-points) to 3 s (7 bands, 624 irreducible k-points) on 4 vCPUs (Intel Xeon), summing to 9 s.", "Together these used 4.1 vCPU-hours."]}}